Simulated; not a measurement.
{"formula": "YbAuIn", "space_group": "P-62m", "property": "phonon spectrum", "method": {"name": "harmonic phonons by finite displacements in r²SCAN", "program": "The DFT code for the forces and phonopy 4.13 for the interpolation, with our own scripts for the force constants and sums", "known_error": "In our tests on crystals that r²SCAN makes metals without moments, the entropy at 298 K was typically 2% from the measured one and at worst 13% too low (13 crystals), the highest optical frequency at Γ, without any longitudinal shift, typically 4% and at worst 14% (14), and the zone's boundary wasn't tested."}, "notes": ["The force constants are from frozen waves at 6 distinct wavevectors, on a superlattice that is at least 15 Å across.", "The electrons are smeared by 0.15 eV, which weakens any anomaly that comes from the Fermi surface.", "The sums over the modes are given whether or not the crystal survives to each temperature, and leave out anharmonicity, thermal expansion and the electrons' part.", "The k-points can move a metal's low modes far: in our tests a denser mesh raised one by half in one metal, and made a large imaginary one real in another.", "An instability that the Fermi surface causes between the calculated wavevectors could be missed, as could a weak one to a uniform strain.", "The Debye temperature is that of a Debye spectrum with the same mean frequency, and can lie far from the usual one, which rests on the sound waves.", "The dispersion's lines are in the reciprocal axes of the conventional cell, and run from Γ up to the wave that doubles the primitive cell. A point with * is interpolated, which is least sure for the lowest branches, and can make a real mode imaginary.", "The values leave out spin–orbit coupling.", "The remaining notes are on the crystal's structure and ground state.", "r²SCAN binds trivalent Yb too weakly, by about 0.6 eV for each Yb atom beyond its usual error, and divalent YbCl₂ by 0.4, in our tests against measurement. It also puts Yb's filled 4f levels too high, which narrows the gap of a compound of divalent Yb or closes it."], "caution": "The crystal's structure or ground state is in some doubt; see the notes after the results.", "structure": {"cell": {"a": 7.733, "c": 3.998}, "sites": [["Yb", "3f", 0.4061, 0, 0], ["Au", "1a", 0, 0, 0], ["Au", "2d", "1/3", "2/3", 0.5], ["In", "3g", 0.7397, 0, 0.5]], "relaxed_in": "r²SCAN", "starting_structure": "a measured one from the Crystallography Open Database"}, "values": {"has_imaginary_modes": false, "highest_frequency_cm-1": 157, "optical_frequencies_at_gamma_cm-1": [58, 58, 65, 67, 67, 68, 70, 72, 76, 76, 94, 94, 94, 94, 94, 100, 100, 120, 122, 122, 132, 132, 136, 139], "frequencies_at_zone_boundary_cm-1": {"M": [36, 40, 44, 47, 58, 65, 66, 68, 68, 69, 75, 80, 82, 84, 84, 86, 87, 90, 103, 108, 116, 117, 122, 133, 133, 137, 138], "L": [40, 42, 51, 58, 62, 63, 63, 64, 67, 69, 76, 76, 80, 84, 84, 92, 92, 94, 114, 115, 117, 122, 124, 127, 128, 130, 157], "A": [44, 50, 50, 63, 64, 64, 67, 70, 70, 71, 71, 77, 77, 77, 77, 87, 93, 95, 106, 112, 118, 118, 132, 132, 132, 132, 154]}, "dispersion_cm-1": {"(ζ, 0, 0)": {"ζ = 0": [0, 0, 0, 58, 58, 65, 67, 67, 69, 70, 72, 76, 76, 94, 94, 94, 94, 94, 100, 100, 120, 122, 122, 132, 132, 136, 139], "ζ = 1/4*": [20, 24, 38, 53, 58, 61, 66, 66, 67, 74, 75, 76, 80, 87, 89, 90, 93, 94, 101, 104, 118, 119, 122, 133, 134, 135, 139], "ζ = 1/2": [36, 40, 44, 47, 58, 65, 66, 68, 68, 69, 75, 80, 82, 84, 84, 86, 87, 90, 103, 108, 116, 117, 122, 133, 133, 137, 138]}, "(ζ, ζ, 0)": {"ζ = 0": [0, 0, 0, 58, 58, 65, 67, 67, 69, 70, 72, 76, 76, 94, 94, 94, 94, 94, 100, 100, 120, 122, 122, 132, 132, 136, 139], "ζ = 1/3*": [44, 45, 45, 50, 52, 52, 69, 69, 73, 73, 75, 80, 81, 84, 84, 84, 87, 87, 106, 106, 115, 115, 123, 133, 136, 136, 138], "ζ = 1/2": [36, 40, 44, 47, 58, 65, 66, 68, 68, 69, 75, 80, 82, 84, 84, 86, 87, 90, 103, 108, 116, 117, 122, 133, 133, 137, 138]}, "(0, 0, ζ)": {"ζ = 0": [0, 0, 0, 58, 58, 65, 67, 67, 69, 70, 72, 76, 76, 94, 94, 94, 94, 94, 100, 100, 120, 122, 122, 132, 132, 136, 139], "ζ = 1/4": [38, 38, 49, 58, 60, 60, 60, 68, 68, 72, 72, 78, 80, 80, 83, 89, 89, 92, 115, 117, 117, 123, 123, 127, 133, 133, 148], "ζ = 1/2": [44, 50, 50, 63, 64, 64, 67, 70, 70, 71, 71, 77, 77, 77, 77, 87, 93, 95, 106, 112, 118, 118, 132, 132, 132, 132, 154]}}, "density_of_states": {"bin_width_cm-1": 10, "percent_of_modes": [0, 0, 1, 3, 6, 9, 13, 15, 13, 6, 3, 10, 9, 8, 2, 2]}, "mean_frequency_cm-1": 87, "mean_frequency_by_element_cm-1": {"Yb": 79, "Au": 77, "In": 106}, "debye_temperature_of_the_mean_frequency_K": 168, "widest_gap_cm-1": 0, "zero_point_energy_meV_per_atom": 16.3, "vibrational_free_energy_meV_per_atom": {"50 K": 15, "100 K": 6, "200 K": -27, "298 K": -71, "600 K": -253, "1000 K": -554}, "vibrational_entropy_J_per_K_mol_atoms": {"50 K": 9.6, "100 K": 22.7, "200 K": 38.7, "298 K": 48.4, "600 K": 65.7, "1000 K": 78.4}, "isochoric_heat_capacity_J_per_K_mol_atoms": {"50 K": 15.2, "100 K": 21.7, "200 K": 24.0, "298 K": 24.5, "600 K": 24.8, "1000 K": 24.9}, "isochoric_specific_heat_at_298_K_J_per_g_K": 0.152, "mean_on_site_force_constant_N_per_m": {"Yb": 70, "Au": 78, "In": 83}, "rms_displacement_along_one_axis_at_298_K_Å": {"Yb": 0.099, "Au": 0.101, "In": 0.1}, "rms_displacement_along_one_axis_at_0_K_Å": {"Yb": 0.037, "Au": 0.036, "In": 0.04}, "rms_displacement_by_axis_at_298_K_Å": {"Yb": {"c": 0.098, "perpendicular to c": 0.1}, "Au": {"c": 0.105, "perpendicular to c": 0.099}, "In": {"c": 0.109, "perpendicular to c": 0.095}}}, "ground_state": {"method": "r²SCAN", "program": "dft", "energy_above_hull_meV_per_atom": 0, "magnetic_order": "none"}, "notes_on_the_results": {"notes": ["The zone's boundary is listed only where a wave doubles the cell. The softest mode there has 44% of its kinetic energy on Au, 38% on Yb and 18% on In, and moves the atoms mostly perpendicular to c.", "The spectrum has no gap wider than 6 cm⁻¹.", "The remaining notes are on the crystal's structure and ground state.", "Learned potentials relaxed some other structures of this formula and put them higher, and DFT didn't calculate them, so one may still be lower.", "Spin–orbit coupling takes the ground state's density of states at the Fermi level from 0.95 to 1.69 per eV per atom. So large a change may come from a sharp peak, and is then unreliable."]}, "run_times": {"this_property": ["r²SCAN single point (9 atoms, 768 k-points): 2.1 min on 4 vCPUs (Intel Xeon).", "r²SCAN single point, 39 runs: from 31 s (9 atoms, 768 k-points) to 9.2 min (36 atoms, 192 k-points) on 16 vCPUs, summing to 2.7 h.", "phonopy, phonon spectrum and thermal properties from given force constants (9 atoms): 1 s on 4 vCPUs (AMD EPYC).", "phonopy, phonon density of states from given force constants (9 atoms): 1 s on 4 vCPUs (AMD EPYC).", "phonopy, phonon dispersion from given force constants (9 atoms): 2 s on 4 vCPUs (AMD EPYC).", "Together these used 44 vCPU-hours."]}}